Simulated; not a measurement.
{"formula": "Sr6ZnRu2O12", "space_group": "C2/m", "property": "electric field gradients and quadrupole couplings", "method": {"name": "r²SCAN", "program": "dft", "known_error": "In our tests on 74 crystals, none a known magnet or with a U, 83 quadrupole couplings lay typically 10% from the measured ones, but small ones can be far off, and in four salts with nearly degenerate d orbitals Fe's Mössbauer splittings were mostly 1.6 to 3 times too large."}, "notes": ["The gradients are for atoms at rest. Vzz is the tensor's principal value of largest size. A coupling is the size of eQVzz/h, for the isotope's tabulated quadrupole moment Q (Stone, IAEA, INDC(NDS)-0833, 2021). A site's number counts its element's sites in the structure's order.", "The gradients are those of the magnetic state, whose order, uneven filling of the orbitals or slight distortion can give a site a gradient or an asymmetry that the structure's symmetry forbids. Where it makes a site's atoms differ, the largest is given. An NQR line leaves out the hyperfine field of that order, which would split it.", "The remaining notes are on the crystal's structure and ground state.", "r²SCAN can choose the wrong magnetic order, or give one to a crystal that really has none."], "caution": "The crystal's structure or ground state is in some doubt; see the notes after the results.", "structure": {"cell": {"a": 16.658, "b": 5.558, "c": 6.867, "beta": 113.82}, "sites": [["Sr", "4i", 0.1126, 0, 0.7093], ["Sr", "4i", 0.2079, 0, 0.2901], ["Sr", "4i", 0.4516, 0, 0.7136], ["Zn", "2a", 0, 0, 0], ["Ru", "4i", 0.3331, 0, 0.0012], ["O", "4e", 0.25, 0.25, 0], ["O", "4i", 0.0559, 0, 0.3294], ["O", "4i", 0.2799, 0, 0.6825], ["O", "4i", 0.385, 0, 0.3173], ["O", "8j", 0.0872, 0.2609, 0]], "relaxed_in": "r²SCAN", "starting_structure": "a calculated one from the Materials Project"}, "values": {"sites": {"Sr1": {"Vzz_1e21_V_per_m2": -6.5, "asymmetry": 0.19, "isotope": "87Sr", "quadrupole_coupling_size_MHz": 47.9, "highest_NQR_line_MHz": 7.97}, "Sr2": {"Vzz_1e21_V_per_m2": -3.16, "asymmetry": 0.69, "isotope": "87Sr", "quadrupole_coupling_size_MHz": 23.3, "highest_NQR_line_MHz": 3.73}, "Sr3": {"Vzz_1e21_V_per_m2": 3.0, "asymmetry": 0.71, "isotope": "87Sr", "quadrupole_coupling_size_MHz": 22.1, "highest_NQR_line_MHz": 3.53}, "Zn": {"Vzz_1e21_V_per_m2": -5.4, "asymmetry": 0.05, "Vzz_axis": "towards a neighbouring O", "isotope": "67Zn", "quadrupole_coupling_size_MHz": 15.9, "highest_NQR_line_MHz": 4.78}, "Ru": {"Vzz_1e21_V_per_m2": 0.89, "asymmetry": 0.76, "isotope": "101Ru", "quadrupole_coupling_size_MHz": 9.88, "highest_NQR_line_MHz": 2.72}, "O1": {"Vzz_1e21_V_per_m2": 7.67, "asymmetry": 0.02, "isotope": "17O", "quadrupole_coupling_size_MHz": 4.75, "highest_NQR_line_MHz": 1.42}, "O2": {"Vzz_1e21_V_per_m2": 1.53, "asymmetry": 0.54, "isotope": "17O", "quadrupole_coupling_size_MHz": 0.95, "highest_NQR_line_MHz": 0.271}, "O3": {"Vzz_1e21_V_per_m2": 6.03, "asymmetry": 0.03, "isotope": "17O", "quadrupole_coupling_size_MHz": 3.73, "highest_NQR_line_MHz": 1.12}, "O4": {"Vzz_1e21_V_per_m2": 6.19, "asymmetry": 0.07, "isotope": "17O", "quadrupole_coupling_size_MHz": 3.83, "highest_NQR_line_MHz": 1.15}, "O5": {"Vzz_1e21_V_per_m2": 8.39, "asymmetry": 0.02, "isotope": "17O", "quadrupole_coupling_size_MHz": 5.19, "highest_NQR_line_MHz": 1.56}}}, "ground_state": {"method": "r²SCAN", "program": "dft", "energy_above_hull_meV_per_atom": 0, "magnetic_order": "antiferromagnetic"}, "notes_on_the_results": {"notes": ["The remaining notes are on the crystal's structure and ground state.", "Without a U, the gap in r²SCAN of a compound with moments on an open d shell can be several times too narrow.", "The ground state leaves out spin–orbit coupling, which is strong on Ru, and can change or remove the moments, and with them the order and any gap."]}, "run_times": {"this_property": ["r²SCAN single point with electric field gradients (21 atoms, 196 k-points, spin-polarised): 57 s on 16 vCPUs (AMD EPYC)."]}}